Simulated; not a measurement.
{"formula": "BaZnO2", "space_group": "Pnma", "property": "electronic permittivity and Born charges", "method": {"name": "HSE06 perturbation theory, with the ions held, on the structure from r²SCAN", "program": "dft", "known_error": "In our tests of HSE06 on 19 crystals without moments, the electronic permittivity was typically 2% from the measured one, and at worst 35% too low."}, "notes": ["The indices and the reflectance, at normal incidence, hold well below the gap and above the vibrations, and the polarisability is by Clausius and Mossotti's relation. A single permittivity is a mean over directions, and the single index and the reflectance follow from the mean electronic permittivity. The principal indices are listed lowest first, and the birefringence is their spread.", "Tensors have x along a and y in the plane of a and b, and a Born tensor is that of the atom at its site's listed position, with a row for each direction of the field. An element's sites are numbered in the structure's order.", "The structure's stability wasn't tested in HSE06.", "The remaining notes are on the crystal's structure and ground state.", "The gap in r²SCAN is typically 20 to 30% too narrow, by our tests."], "caution": "The crystal's structure or ground state is in some doubt; see the notes after the results.", "structure": {"cell": {"a": 6.021, "b": 3.486, "c": 12.434}, "sites": [["Ba", "4c", 0.0722, 0.25, 0.1576], ["Zn", "4c", 0.3946, 0.25, 0.9286], ["O", "4c", 0.2012, 0.25, 0.5129], ["O", "4c", 0.2497, 0.25, 0.7954]], "relaxed_in": "r²SCAN", "starting_structure": "a calculated one from the Alexandria database"}, "values": {"electronic_permittivity": 3.7, "refractive_index": 1.92, "principal_refractive_indices": [1.895, 1.91, 1.965], "birefringence": 0.07, "reflectance_below_the_gap": 0.1, "electronic_polarisability_Å3_per_formula_unit": 7.38, "electronic_permittivity_tensor": [[3.65, 0, 0], [0, 3.86, 0], [0, 0, 3.59]], "born_charges_e": [{"site": "Ba", "mean": 2.69, "tensor": [[2.74, 0, -0.03], [0, 2.89, 0], [0.13, 0, 2.45]]}, {"site": "Zn", "mean": 1.86, "tensor": [[1.65, 0, 0.38], [0, 2.03, 0], [0.36, 0, 1.91]]}, {"site": "O1", "mean": -2.26, "tensor": [[-2.18, 0, -0.07], [0, -2.56, 0], [-0.1, 0, -2.04]]}, {"site": "O2", "mean": -2.3, "tensor": [[-2.21, 0, 0.23], [0, -2.35, 0], [0.11, 0, -2.33]]}]}, "ground_state": {"method": "r²SCAN", "program": "dft", "energy_above_hull_meV_per_atom": 42, "magnetic_order": "none"}, "notes_on_the_results": {"notes": ["The remaining notes are on the crystal's structure and ground state.", "The crystal lies 42 meV per atom above another structure of this formula, a measured one (COD 1540010) in space group P3_121."]}, "run_times": {"this_property": ["HSE06 single point (16 atoms, 16 k-points): 13 s on 16 vCPUs (AMD EPYC).", "HSE06 DFPT permittivity and Born charges with their ground state (16 atoms, 16 k-points, further k-points of its own for the field's response): 75 s on 16 vCPUs (AMD EPYC).", "Together these used 23 vCPU-minutes."]}}